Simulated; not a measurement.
{"formula": "SrGa12O19", "space_group": "P6_3/mmc", "property": "elastic stiffness", "method": {"name": "r²SCAN, from the stresses under strains of about 1% with the atoms relaxed, at 0 K", "program": "dft", "known_error": "In our tests of r²SCAN on semiconductors and insulators without moments, the bulk modulus was typically 6% from the measured one (167 crystals), and the shear modulus 4%, mostly too high (57)."}, "notes": ["The constants are the independent ones, in Voigt's notation, with x along a and y in the plane of a and b.", "The first three moduli are a polycrystal's, as Hill's means of Reuss's and Voigt's bounds, and they give the sound speeds and the Debye temperature. The hydrostatic bulk modulus is a single crystal's, in the limit of zero pressure. The minimum conductivity is Cahill's estimate of what vibrations alone would carry in the same solid fully disordered, at high temperature, and isn't the crystal's.", "An elastically stable crystal can still have unstable vibrations.", "The remaining notes are on the crystal's structure and ground state.", "The gap in r²SCAN is typically 20 to 30% too narrow, by our tests."], "structure": {"cell": {"a": 5.799, "c": 22.778}, "sites": [["Sr", "2c", "1/3", "2/3", 0.25], ["Ga", "2a", 0, 0, 0], ["Ga", "2b", 0, 0, 0.25], ["Ga", "4f", "1/3", "2/3", 0.5273], ["Ga", "4f", "1/3", "2/3", 0.69], ["Ga", "12k", 0.1681, 0.3362, 0.1095], ["O", "4e", 0, 0, 0.1501], ["O", "4f", "1/3", "2/3", 0.0553], ["O", "6h", 0.8177, 0.6354, 0.25], ["O", "12k", 0.1554, 0.3108, 0.5526], ["O", "12k", 0.4955, 0.991, 0.1502]], "relaxed_in": "r²SCAN", "starting_structure": "a calculated one from the Materials Cloud three-dimensional crystals database, as copied in the data set Massive Atomic Diversity"}, "values": {"bulk_modulus_GPa": 197, "shear_modulus_GPa": 85.2, "young_modulus_GPa": 224, "poisson_ratio": 0.31, "elastically_stable": true, "elastic_constants_GPa": {"C11": 348, "C12": 180, "C13": 107, "C33": 306, "C44": 73.4}, "density_g_per_cm3": 6.15, "hydrostatic_bulk_modulus_GPa": 195, "bulk_modulus_bounds_GPa": [195, 199], "shear_modulus_bounds_GPa": [83.8, 86.7], "universal_anisotropy_index": 0.19, "bulk_over_shear_modulus": 2.31, "young_moduli_along_x_y_z_GPa": [245, 245, 262], "linear_compressibilities_along_x_y_z_per_TPa": [1.43, 1.43, 2.27], "longitudinal_sound_speed_km_per_s": 7.11, "transverse_sound_speed_km_per_s": 3.72, "mean_sound_speed_km_per_s": 4.16, "debye_temperature_K": 569, "minimum_lattice_thermal_conductivity_W_per_m_K": 1.7}, "ground_state": {"method": "r²SCAN", "program": "dft", "energy_above_hull_meV_per_atom": 0, "magnetic_order": "none"}, "run_times": {"this_property": ["r²SCAN relaxation in a fixed cell for the elastic constants, 5 runs (64 atoms, 50 k-points): from 16 s (1 step) to 2.5 min (10 steps) on 16 vCPUs (AMD EPYC), summing to 6.5 min."]}}